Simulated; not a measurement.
{"formula": "CaGe3Se4", "space_group": "Pm", "property": "electric field gradients and quadrupole couplings", "method": {"name": "r²SCAN", "program": "dft", "known_error": "In our tests on 74 crystals, 83 quadrupole couplings of various elements lay typically 10% from the measured ones, and within 25% four times in five, though small ones can be far off."}, "notes": ["The gradients are for atoms at rest. Vzz is the tensor's principal value of largest size. A coupling is the size of eQVzz/h, for the isotope's tabulated quadrupole moment Q (Stone, IAEA, INDC(NDS)-0833, 2021). A site's number counts its element's sites in the structure's order."], "caution": "Some of these results are doubtful; see the notes after them.", "structure": {"cell": {"a": 4.253, "b": 3.983, "c": 11.694, "beta": 91.4}, "sites": [["Ca", "1a", 0, 0, 0], ["Ge", "1a", 0.0261, 0, 0.5026], ["Ge", "1b", 0.48, 0.5, 0.2362], ["Ge", "1b", 0.5051, 0.5, 0.734], ["Se", "1a", 0.083, 0, 0.2521], ["Se", "1a", 0.91, 0, 0.7411], ["Se", "1b", 0.4238, 0.5, 0.5156], ["Se", "1b", 0.4975, 0.5, 0.0136]], "relaxed_in": "r²SCAN", "starting_structure": "a calculated one, made by putting other elements into a structure from the Materials Project or the Crystallography Open Database and relaxing it with the learned potential PET-OMat"}, "values": {"sites": {"Ca": {"Vzz_1e21_V_per_m2": 1.14, "asymmetry": 0.82, "Vzz_axis": "at 86° to its shortest bond (to Se)", "isotope": "43Ca", "quadrupole_coupling_size_MHz": 1.13, "highest_NQR_line_MHz": 0.224}, "Ge1": {"Vzz_1e21_V_per_m2": 6.31, "asymmetry": 0.47, "isotope": "73Ge", "quadrupole_coupling_size_MHz": 29.9, "highest_NQR_line_MHz": 4.89}, "Ge2": {"Vzz_1e21_V_per_m2": -2.81, "asymmetry": 0.49, "isotope": "73Ge", "quadrupole_coupling_size_MHz": 13.3, "highest_NQR_line_MHz": 2.18}, "Ge3": {"Vzz_1e21_V_per_m2": -3.77, "asymmetry": 0.06, "isotope": "73Ge", "quadrupole_coupling_size_MHz": 17.9, "highest_NQR_line_MHz": 2.98}, "Se1": {"Vzz_1e21_V_per_m2": -12.3, "asymmetry": 0.62}, "Se2": {"Vzz_1e21_V_per_m2": -11.9, "asymmetry": 0.43}, "Se3": {"Vzz_1e21_V_per_m2": -8.19, "asymmetry": 0.59}, "Se4": {"Vzz_1e21_V_per_m2": 20.0, "asymmetry": 0.24}}}, "ground_state": {"method": "r²SCAN", "program": "dft", "energy_above_hull_meV_per_atom": 72, "magnetic_order": "none"}, "notes_on_the_results": {"notes": ["Where the asymmetry is near 1, Vzz's sign and axis say little.", "The remaining notes are on the crystal's structure and ground state.", "At its size, the gap in r²SCAN is typically 20 to 40% too narrow, by our tests, and can be under half the real one."]}, "run_times": {"this_property": ["r²SCAN single point with electric field gradients (8 atoms, 196 k-points): 26 s on 4 vCPUs (AMD EPYC)."]}}